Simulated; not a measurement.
{"formula": "Sc2In2S", "space_group": "R-3m", "property": "electric field gradients and quadrupole couplings", "method": {"name": "r²SCAN", "program": "dft", "known_error": "In our tests on 74 crystals, 83 quadrupole couplings of various elements lay typically 10% from the measured ones, and within 25% four times in five, though small ones can be far off."}, "notes": ["The gradients are for atoms at rest. Vzz is the tensor's principal value of largest size. A coupling is the size of eQVzz/h, for the isotope's tabulated quadrupole moment Q (Stone, IAEA, INDC(NDS)-0833, 2021).", "Spin–orbit coupling is left out, which can move the gradients at and beside In. In our tests it moved some heavy elements' by next to nothing, and Bi's in Bi₂Se₃ by over half."], "caution": "Some of these results are doubtful; see the notes after them.", "values": {"sites": {"Sc": {"Vzz_1e21_V_per_m2": -0.21, "asymmetry": 0.0, "isotope": "45Sc", "quadrupole_coupling_size_MHz": 1.14, "highest_NQR_line_MHz": 0.244}, "In": {"Vzz_1e21_V_per_m2": -23.8, "asymmetry": 0.0, "Vzz_axis": "along c (towards a neighbouring In)", "isotope": "115In", "quadrupole_coupling_size_MHz": 444, "highest_NQR_line_MHz": 73.9}, "S": {"Vzz_1e21_V_per_m2": 1.06, "asymmetry": 0.0, "isotope": "33S", "quadrupole_coupling_size_MHz": 1.78, "highest_NQR_line_MHz": 0.89}}}, "structure": {"cell": {"a": 3.526, "c": 31.459}, "sites": [["Sc", "6c", 0, 0, 0.2857], ["In", "6c", 0, 0, 0.4552], ["S", "3a", 0, 0, 0]], "relaxed_in": "r²SCAN", "starting_structure": "a calculated one from the Alexandria database"}, "ground_state": {"method": "r²SCAN", "program": "dft", "energy_above_hull_meV_per_atom": 103, "magnetic_order": "none"}, "notes_on_the_results": {"notes": ["By Löwdin's projections, In's p orbital along the axis of Vzz holds 0.92 electrons, and the two across it 0.58 each on average. These counts move charge from anions to cations, so they compare only between sites with like neighbours, and to about 0.03 electron. In our tests such counts followed large changes of a gradient, but not always those of about 10%.", "At Sc and S, a coarser mesh of k-points may change the gradient by up to a quarter, or by 0.04 × 10²¹ V/m² where it is small."]}, "run_times": {"this_property": ["r²SCAN single point with electric field gradients (5 atoms, 4,563 k-points): 11 s on 16 vCPUs (AMD EPYC).", "r²SCAN single point with electric field gradients (5 atoms, 1,682 k-points): 14 s on 4 vCPUs (AMD EPYC).", "r²SCAN single point (5 atoms, 784 k-points): 10 s on 4 vCPUs (AMD EPYC).", "Together these used 4.5 vCPU-minutes."]}}